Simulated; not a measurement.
{"formula": "Na3FeSe3", "space_group": "P2_1/c", "property": "electric field gradients and quadrupole couplings", "method": {"name": "r²SCAN", "program": "dft", "known_error": "In our tests on 74 crystals, none a known magnet or with a U, 83 quadrupole couplings lay typically 10% from the measured ones, but small ones can be far off, and in four salts with nearly degenerate d orbitals Fe's Mössbauer splittings were mostly 1.6 to 3 times too large."}, "notes": ["The gradients are for atoms at rest. Vzz is the tensor's principal value of largest size. A coupling is the size of eQVzz/h, for the isotope's tabulated quadrupole moment Q (Stone, IAEA, INDC(NDS)-0833, 2021). A site's number counts its element's sites in the structure's order.", "The gradients are those of the magnetic state, whose order, uneven filling of the orbitals or slight distortion can give a site a gradient or an asymmetry that the structure's symmetry forbids. Where it makes a site's atoms differ, the largest is given. An NQR line leaves out the hyperfine field of that order, which would split it.", "The remaining notes are on the crystal's structure and ground state.", "r²SCAN can choose the wrong magnetic order, or give one to a crystal that really has none."], "caution": "Some of these results are doubtful; see the notes after them.", "values": {"sites": {"Na1": {"Vzz_1e21_V_per_m2": 0.67, "asymmetry": 0.6, "Vzz_axis": "towards a neighbouring Se", "isotope": "23Na", "quadrupole_coupling_size_MHz": 1.68, "highest_NQR_line_MHz": 0.889}, "Na2": {"Vzz_1e21_V_per_m2": -0.81, "asymmetry": 0.37, "Vzz_axis": "towards a neighbouring Se", "isotope": "23Na", "quadrupole_coupling_size_MHz": 2.05, "highest_NQR_line_MHz": 1.05}, "Na3": {"Vzz_1e21_V_per_m2": -0.39, "asymmetry": 0.93, "Vzz_axis": "at 75° to its shortest bond (to Se)", "isotope": "23Na", "quadrupole_coupling_size_MHz": 0.97, "highest_NQR_line_MHz": 0.551}, "Fe": {"Vzz_1e21_V_per_m2": 2.75, "asymmetry": 0.41}, "Se1": {"Vzz_1e21_V_per_m2": -10.4, "asymmetry": 0.29}, "Se2": {"Vzz_1e21_V_per_m2": 8.04, "asymmetry": 0.08}, "Se3": {"Vzz_1e21_V_per_m2": 8.33, "asymmetry": 0.36}}}, "structure": {"cell": {"a": 7.423, "b": 7.15, "c": 14.949, "beta": 119.47}, "sites": [["Na", "4e", 0.005, 0.0116, 0.2777], ["Na", "4e", 0.3803, 0.0114, 0.5952], ["Na", "4e", 0.4457, 0.5106, 0.6114], ["Fe", "4e", 0.0002, 0.6312, 0.4224], ["Se", "4e", 0.0099, 0.206, 0.9254], ["Se", "4e", 0.3009, 0.2299, 0.228], ["Se", "4e", 0.301, 0.7494, 0.4256]], "relaxed_in": "r²SCAN", "starting_structure": "a measured one from the Crystallography Open Database"}, "ground_state": {"method": "r²SCAN", "program": "dft", "energy_above_hull_meV_per_atom": 0, "magnetic_order": "antiferromagnetic"}, "notes_on_the_results": {"notes": ["Where the asymmetry is near 1, Vzz's sign and axis say little.", "The remaining notes are on the crystal's structure and ground state.", "Without a U, the gap in r²SCAN of a compound with moments on an open d shell can be several times too narrow."]}, "run_times": {"this_property": ["r²SCAN single point with electric field gradients (28 atoms, 60 k-points, spin-polarised): 2.7 min on 16 vCPUs (Intel Xeon)."]}}